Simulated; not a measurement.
{"formula": "Ni3CoSe8", "space_group": "C2/m", "property": "Bader charges", "method": {"name": "r²SCAN+rVV10, with Bader's analysis of the density", "program": "our DFT code", "known_error": "In our tests on over 100 crystals, our DFT code's and VASP's mean charges of an element differed by 0.01 e in the median, and by about 0.3 e at most, in perchlorates, where our DFT code's match a calculation with all the electrons."}, "notes": ["A Bader charge is not an oxidation state: in a salt it's usually smaller, and in an alloy it also counts how the atoms share the space.", "Our own script averages the atoms' charges, and gives any maximum of the density on a bond between two like atoms of a non-metal or metalloid to those atoms.", "Electrons between the atoms, as in an electride, count as an atom's unless the density has a maximum there."], "values": {"mean_charges_e": {"Ni": 0.48, "Co": 0.54, "Se": -0.25}, "mean_basin_volumes_Å3": {"Ni": 10.4, "Co": 10.1, "Se": 21.9}}, "structure": {"cell": {"a": 12.252, "b": 7.072, "c": 5.007, "beta": 90.22}, "sites": [["Ni", "2a", 0, 0, 0], ["Ni", "4e", 0.25, 0.25, 0], ["Co", "2b", 0, 0.5, 0], ["Se", "4i", 0.1671, 0, 0.2362], ["Se", "4i", 0.3349, 0, 0.7567], ["Se", "8j", 0.0819, 0.253, 0.7566]], "relaxed_in": "r²SCAN+rVV10", "starting_structure": "a calculated one from the Alexandria database"}, "ground_state": {"method": "r²SCAN+rVV10", "program": "our DFT code", "energy_above_hull_meV_per_atom": 1, "magnetic_order": "none"}, "notes_on_the_results": {"notes": ["The remaining notes are on the crystal's structure and ground state.", "The crystal's structure is within 0.1 Å of space group P-3m1."]}, "run_times": {"this_property": ["Our DFT code, r²SCAN+rVV10 single point with Bader charges (12 atoms, 384 k-points): 16 s on 16 vCPUs (AMD EPYC)."]}}